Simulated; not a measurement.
{"material": "amorphous SiO₂/largely crystalline HfO₂ with an oxide layer of 50% Al and 50% Eu", "family": "dipole layers between amorphous silica and largely crystalline hafnia", "design": {"dopant": "Eu", "codopant": "Al", "share": 50}, "added_cations_1e14_per_cm2": {"Al": 3.63, "Eu": 3.63}, "method": "Learned potentials made this structure. NEP89 quenched the two films, and PET-MAD relaxed them, and then, with every mass set to 25 u, melted the middle of the stack at 5000 K, held it at 3200 K for 4.5 ps, cooled it to 1400 K in 9 ps and then to 100 K, and relaxed it. r²SCAN in VASP at 420 eV (PAW, Γ point, dipole correction) then relaxed it for up to 12 steps, towards 0.12 eV/Å. Atoms tagged 0 stayed where the potentials put them, and those tagged 2 moved as one body. A threshold shift is the vacuum step of a blank, which is the same stack with a layer of HfO₂, less this stack's. The learned potential is poor for open 4f shells, so it melted Y in place of Eu, and only the DFT relaxation tells the two apart. There Eu is trivalent, with its 4f electrons held in the core, so their levels are left out of the gap. Our DFT code has no PAW file of Eu, Gd or Yb with 4f in the core, so VASP calculated these cells. The undoped ones are our DFT code's.", "check_against_measurements": "This method missed its check: for six elements, differences between mean shifts were 0.32 V off, where 0.25 was allowed and predicting no change gives 0.44. That supports a large change's direction, and not its size. The other quantities are unchecked. Measured with Al alone, in other stacks: +40 mV for each 10¹⁴/cm² (Suarez-Segovia et al., IEEE Electron Device Letters), and +0.12 V for 0.56 nm of its oxide (Zheng et al., IEEE Transactions on Electron Devices, 2022). No measured shift was compared for Eu.", "limits": "There is no silicon channel, gate metal or fixed charge, and the layer was put at the interface by hand. The potentials have no explicit long-range electrostatics. PET-MAD's energies favour large dipoles more than r²SCAN's do, so it probably exaggerates differences between layers. The slab's free faces can set its gap. The melt's height is fixed by an assumed volume for each oxide, which the added thickness mostly repeats.", "note": "This is one small glass. Its step scatters from glass to glass by 0.6 to 1.2 V, depending on the layer, so only the mean of many is a prediction. A state's shares are of its weight inside VASP's PAW spheres, and another division would give other shares.", "zero_of_the_shifts": "The blank only adds HfO₂ to HfO₂, which should shift nothing, yet its vacuum step lies 0.26 ± 0.05 V from that of the stack with no layer, for an unknown cause. So the zero of these shifts is unsure by about that much, and those from the blank were mostly more negative than the measured ones. This layer's mean shift is negative from the blank and positive from the stack with no layer, so the calculation doesn't show which way it moves a threshold.", "threshold_shift_of_all_cells_V": {"mean": -0.202, "standard_error": 0.072, "cells": 128, "mean_from_the_stack_with_no_layer": 0.062}, "r2SCAN": {"vacuum_step_hafnia_less_silica_eV": -0.012, "slab_gap_eV": 4.15, "highest_filled_state_shares": {"O": 0.94, "Si": 0.0, "Hf": 0.06, "Al": 0.0, "Eu": 0.0}, "lowest_empty_state_shares": {"O": 0.46, "Si": 0.21, "Hf": 0.05, "Al": 0.02, "Eu": 0.26}, "threshold_shift_V": -1.277, "largest_force_left_eV_per_angstrom": 0.117, "dopants": {"Al": {"effective_coordination_number": 3.98, "oxygen_bond_angstrom": 1.769, "share_of_its_oxygens_on_Si": 0.25, "share_of_its_oxygens_on_Hf": 0.42}, "Eu": {"effective_coordination_number": 5.0, "oxygen_bond_angstrom": 2.328, "share_of_its_oxygens_on_Si": 0.26, "share_of_its_oxygens_on_Hf": 0.63}}, "Si_O_Si_bridges": 44, "oxygens_on_one_Si": 8, "O_O_bonds": 0}, "structure_from_the_learned_potentials": {"cell_angstrom": [10.5, 10.5, 29.0], "elements": "O O O Si O Si Si Si Si O O O Si O O Si O O Si O Si O O Si O Si O Si O Si O O O O O Si O O Si O Si O O O O O O Si O O O O O O O Si O Si Si Si Si O Si O O O O O Si O O O O Hf O Hf Hf O O O O O O O O O Hf Hf O O O Hf O Hf O O O O Hf O Hf O O O Hf O Hf Hf O O O O Hf Hf Hf O Hf Hf O Hf O O O Hf Hf Hf O O O Hf O Hf O O O O O O O O Hf O O O O Al O O Eu Al O O O O O O Eu O Al O Eu Eu Al O", "tags": "10100111100101111100001100001000111111010101001000010001111010110101010022122122122221112121112222212211211121221221111211112212122111212111122211111111111111111111", "positions_angstrom": [[2.696, 4.875, 10.206], [8.64, 5.703, 7.563], [1.938, 9.703, 9.191], [5.654, 4.928, 6.753], [6.681, 10.021, 8.862], [5.942, 0.931, 9.096], [0.782, 3.992, 12.883], [2.677, 5.977, 11.379], [1.459, 4.711, 9.211], [6.353, 4.644, 8.199], [8.553, 8.902, 7.444], [1.595, 5.347, 12.458], [1.719, 0.686, 8.544], [8.053, 0.592, 12.235], [9.252, 6.263, 11.317], [9.253, 10.254, 11.474], [4.457, 0.813, 9.736], [1.581, 2.612, 12.395], [2.967, 1.622, 5.975], [2.766, 3.223, 5.664], [8.082, 9.222, 8.942], [2.188, 3.916, 8.033], [7.825, 7.87, 9.818], [1.527, 1.247, 11.466], [8.873, 7.211, 5.416], [7.969, 4.474, 8.41], [9.904, 9.843, 5.404], [2.728, 4.519, 6.617], [9.742, 3.956, 12.321], [0.227, 0.651, 5.945], [0.451, 7.987, 6.785], [4.494, 1.259, 5.481], [5.772, 5.124, 14.099], [9.097, 10.145, 9.853], [8.162, 4.372, 10.001], [2.732, 8.318, 9.478], [1.484, 1.61, 9.872], [5.655, 0.633, 17.494], [8.563, 2.838, 6.022], [3.238, 1.352, 16.52], [8.208, 5.837, 5.992], [6.812, 1.723, 10.207], [2.876, 1.287, 7.569], [5.566, 0.024, 11.915], [8.455, 3.114, 7.636], [5.592, 3.574, 5.888], [9.405, 3.201, 17.696], [9.53, 8.482, 6.231], [0.432, 0.506, 7.56], [6.58, 5.996, 5.945], [1.726, 0.815, 5.282], [8.968, 8.749, 12.053], [4.114, 5.325, 6.879], [0.811, 6.047, 8.571], [7.326, 1.817, 5.606], [8.191, 7.478, 11.355], [8.943, 6.908, 18.518], [4.196, 10.328, 10.989], [8.408, 8.349, 19.125], [1.43, 6.865, 7.319], [6.655, 1.339, 11.778], [1.761, 5.754, 6.168], [9.448, 4.71, 10.912], [0.186, 4.15, 10.019], [8.563, 4.352, 5.336], [5.043, 10.161, 14.909], [5.712, 1.647, 7.72], [2.104, 7.346, 10.644], [5.797, 2.002, 6.149], [6.88, 7.285, 12.311], [2.737, 7.598, 7.95], [9.898, 2.016, 5.641], [8.293, 3.08, 21.904], [9.767, 10.079, 23.289], [6.941, 7.627, 15.364], [9.768, 3.079, 23.289], [1.929, 8.329, 22.186], [9.184, 9.285, 14.93], [0.562, 4.827, 23.656], [3.042, 6.579, 21.901], [6.732, 4.877, 20.047], [5.763, 6.581, 21.707], [8.621, 1.33, 23.717], [3.37, 4.829, 23.715], [8.291, 6.582, 21.905], [0.192, 1.606, 15.589], [5.86, 2.912, 19.55], [2.952, 8.15, 18.34], [0.562, 8.33, 23.659], [6.527, 6.309, 17.801], [5.762, 10.079, 21.708], [6.033, 10.27, 19.199], [7.842, 3.023, 14.881], [0.267, 6.52, 19.653], [0.516, 3.078, 21.701], [5.81, 1.328, 23.664], [3.044, 3.079, 21.9], [8.622, 8.331, 23.718], [4.516, 3.078, 23.291], [4.584, 1.136, 19.775], [7.18, 1.33, 22.193], [3.369, 1.33, 23.714], [1.443, 6.559, 17.994], [6.26, 2.588, 12.63], [7.181, 4.83, 22.191], [7.094, 8.217, 20.091], [5.684, 6.683, 19.571], [0.544, 10.113, 19.442], [0.513, 10.078, 21.702], [3.347, 4.827, 16.3], [0.514, 6.58, 21.702], [8.623, 4.832, 23.716], [0.354, 10.143, 15.646], [7.178, 8.33, 22.194], [1.932, 4.827, 22.186], [4.024, 3.442, 18.849], [2.65, 4.824, 18.205], [3.089, 1.538, 18.551], [9.586, 4.755, 19.658], [4.513, 10.078, 23.292], [3.76, 7.995, 16.492], [9.823, 1.128, 19.352], [1.607, 4.872, 20.029], [8.13, 4.817, 18.151], [1.93, 1.329, 22.185], [9.767, 6.58, 23.288], [9.718, 8.601, 20.006], [5.811, 4.828, 23.661], [3.923, 6.267, 18.828], [4.514, 6.578, 23.291], [5.766, 3.078, 21.707], [9.532, 3.346, 15.715], [6.729, 3.457, 17.895], [4.749, 8.599, 19.21], [3.369, 8.329, 23.713], [1.707, 8.176, 20.04], [0.562, 1.33, 23.656], [7.077, 1.32, 20.047], [7.786, 9.276, 17.992], [1.699, 1.443, 20.041], [0.112, 2.927, 19.424], [3.041, 10.079, 21.901], [8.29, 10.08, 21.904], [5.81, 8.329, 23.666], [8.943, 5.334, 16.303], [4.92, 1.054, 15.978], [1.588, 3.061, 17.914], [2.059, 9.506, 14.85], [2.687, 3.031, 15.352], [3.718, 8.924, 14.968], [4.076, 8.85, 10.298], [2.87, 0.357, 11.778], [0.187, 0.389, 11.856], [0.112, 9.341, 17.447], [0.714, 3.975, 14.494], [4.696, 7.737, 14.006], [5.2, 6.321, 16.001], [4.945, 2.567, 15.052], [5.401, 6.462, 12.987], [4.156, 6.092, 11.892], [8.775, 7.625, 16.34], [6.852, 9.142, 13.982], [6.266, 3.388, 14.196], [2.402, 10.1, 18.399]]}, "structure_after_r2SCAN": {"cell_angstrom": [10.5, 10.5, 29.0], "elements": "O O O Si O Si Si Si Si O O O Si O O Si O O Si O Si O O Si O Si O Si O Si O O O O O Si O O Si O Si O O O O O O Si O O O O O O O Si O Si Si Si Si O Si O O O O O Si O O O O Hf O Hf Hf O O O O O O O O O Hf Hf O O O Hf O Hf O O O O Hf O Hf O O O Hf O Hf Hf O O O O Hf Hf Hf O Hf Hf O Hf O O O Hf Hf Hf O O O Hf O Hf O O O O O O O O Hf O O O O Al O O Eu Al O O O O O O Eu O Al O Eu Eu Al O", "tags": "10100111100101111100001100001000111111010101001000010001111010110101010022122122122221112121112222212211211121221221111211112212122111212111122211111111111111111111", "positions_angstrom": [[2.795, 4.947, 10.171], [8.64, 5.703, 7.563], [1.952, 9.701, 9.182], [5.654, 4.928, 6.753], [6.681, 10.021, 8.862], [5.949, 0.94, 9.1], [0.878, 3.983, 12.903], [2.763, 5.996, 11.404], [1.519, 4.738, 9.226], [6.353, 4.644, 8.199], [8.553, 8.902, 7.444], [1.658, 5.338, 12.43], [1.719, 0.686, 8.544], [8.105, 0.555, 12.196], [9.384, 6.267, 11.245], [9.309, 10.236, 11.447], [4.462, 0.816, 9.723], [1.621, 2.604, 12.355], [2.967, 1.622, 5.975], [2.766, 3.223, 5.664], [8.082, 9.222, 8.942], [2.188, 3.916, 8.033], [7.859, 7.861, 9.807], [1.565, 1.247, 11.453], [8.873, 7.211, 5.416], [7.969, 4.474, 8.41], [9.904, 9.843, 5.404], [2.728, 4.519, 6.617], [9.826, 3.977, 12.339], [0.227, 0.651, 5.945], [0.451, 7.987, 6.785], [4.494, 1.259, 5.481], [6.036, 5.076, 14.124], [9.127, 10.129, 9.831], [8.24, 4.366, 9.991], [2.762, 8.324, 9.478], [1.5, 1.611, 9.861], [6.313, 0.508, 17.444], [8.563, 2.838, 6.022], [3.731, 1.234, 16.682], [8.208, 5.837, 5.992], [6.821, 1.736, 10.206], [2.876, 1.287, 7.569], [5.596, 0.048, 11.892], [8.455, 3.114, 7.636], [5.592, 3.574, 5.888], [9.939, 3.165, 17.787], [9.53, 8.482, 6.231], [0.432, 0.506, 7.56], [6.58, 5.996, 5.945], [1.726, 0.815, 5.282], [9.03, 8.729, 12.036], [4.114, 5.325, 6.879], [0.811, 6.047, 8.571], [7.326, 1.817, 5.606], [8.282, 7.438, 11.32], [9.56, 6.848, 18.601], [4.231, 10.332, 10.982], [9.012, 8.283, 19.207], [1.43, 6.865, 7.319], [6.707, 1.331, 11.781], [1.761, 5.754, 6.168], [9.537, 4.693, 10.909], [0.279, 4.125, 10.037], [8.563, 4.352, 5.336], [5.424, 10.136, 14.946], [5.712, 1.647, 7.72], [2.166, 7.36, 10.664], [5.797, 2.002, 6.149], [7.006, 7.185, 12.28], [2.737, 7.598, 7.95], [9.898, 2.016, 5.641], [8.863, 3.039, 21.98], [10.337, 10.038, 23.365], [7.363, 7.532, 15.37], [10.338, 3.038, 23.365], [2.499, 8.288, 22.262], [9.677, 9.277, 14.991], [1.133, 4.786, 23.733], [3.612, 6.538, 21.977], [7.317, 4.849, 20.124], [6.334, 6.54, 21.784], [9.192, 1.29, 23.794], [3.94, 4.788, 23.792], [8.861, 6.541, 21.981], [0.679, 1.63, 15.668], [6.411, 2.867, 19.65], [3.537, 8.129, 18.473], [1.132, 8.289, 23.736], [7.159, 6.318, 17.897], [6.332, 10.038, 21.784], [6.66, 10.23, 19.184], [8.153, 3.002, 14.905], [0.851, 6.482, 19.75], [1.086, 3.038, 21.777], [6.381, 1.288, 23.74], [3.615, 3.038, 21.977], [9.192, 8.29, 23.794], [5.086, 3.037, 23.367], [5.201, 1.078, 19.728], [7.75, 1.29, 22.269], [3.939, 1.289, 23.79], [2.039, 6.534, 18.126], [6.43, 2.58, 12.672], [7.751, 4.789, 22.267], [7.7, 8.152, 20.172], [6.282, 6.661, 19.651], [1.11, 10.085, 19.555], [1.083, 10.037, 21.778], [3.742, 4.77, 16.401], [1.084, 6.539, 21.778], [9.193, 4.791, 23.793], [0.798, 10.149, 15.745], [7.748, 8.29, 22.27], [2.502, 4.787, 22.262], [4.569, 3.405, 18.979], [3.22, 4.791, 18.329], [3.617, 1.509, 18.672], [10.169, 4.714, 19.756], [5.083, 10.038, 23.368], [4.201, 8.018, 16.582], [10.396, 1.102, 19.456], [2.182, 4.829, 20.12], [8.68, 4.771, 18.294], [2.5, 1.289, 22.261], [10.337, 6.539, 23.365], [10.312, 8.551, 20.093], [6.381, 4.788, 23.738], [4.572, 6.227, 18.784], [5.084, 6.537, 23.368], [6.336, 3.038, 21.783], [9.834, 3.29, 15.795], [7.273, 3.425, 17.998], [5.372, 8.561, 19.253], [3.939, 8.288, 23.79], [2.288, 8.123, 20.141], [1.132, 1.289, 23.733], [7.634, 1.28, 20.111], [8.373, 9.204, 18.071], [2.249, 1.433, 20.141], [0.67, 2.895, 19.509], [3.611, 10.039, 21.978], [8.861, 10.039, 21.981], [6.38, 8.288, 23.743], [9.357, 5.225, 16.37], [5.385, 1.004, 16.058], [2.145, 3.03, 17.984], [2.464, 9.51, 14.914], [2.923, 2.926, 15.554], [4.102, 8.914, 15.054], [4.119, 8.86, 10.269], [2.896, 0.346, 11.757], [0.234, 0.373, 11.827], [0.67, 9.399, 17.555], [0.883, 3.958, 14.51], [5.025, 7.711, 14.079], [5.616, 6.26, 16.156], [5.294, 2.524, 15.164], [5.556, 6.39, 13.038], [4.214, 6.104, 12.004], [9.224, 7.554, 16.378], [7.168, 9.069, 13.975], [6.548, 3.353, 14.248], [2.979, 10.056, 18.588]]}, "run_times": ["melt and quench of 2 cells with the learned potential PET-MAD, 64 runs (164 atoms): 2,429 to 6,359 s each on 4 vCPUs (AMD EPYC, Intel Xeon).", "r²SCAN relaxation in VASP, 128 runs (164 atoms): 1,006 to 4,947 s each on 16 vCPUs (AMD EPYC, Intel Xeon).", "HSE06 single point in VASP, 4 runs (164 atoms): 1,212 to 1,855 s each on 16 vCPUs (AMD EPYC)."]}